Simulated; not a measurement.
{"formula": "NiIn10S10", "space_group": "Pbam", "property": "orbital make-up of the electronic states", "method": {"name": "r²SCAN, with Löwdin's projections of the states", "program": "our DFT code", "known_error": "In our tests on 61 crystals, our DFT code and VASP agreed within 0.05 eV on a centre and 1 point on a share nine times in ten, but another choice of orbitals often changes a share by 10 to 60% of itself, and typically moves a centre by 0.1 eV, or by 0.3 for an early metal's d and 0.7 for a metal's p."}, "notes": ["Our DFT code projects the states on free atoms' orbitals, made orthogonal by Löwdin's method, and our own script averages over energy, so counts and shares are approximate.", "A shell's centre is the mean energy of the middle 80% of its filled states, over all its element's atoms, and its marks are the means around their 10% and 90% points. Its count includes its share of the bonds, so a formally empty shell has one too.", "Energies are from the valence-band top, and states are counted down to −12 eV, or −17 for In 5s, In 5p and S 3p. A shell may have gaps between its marks, so its centre is a mean and needn't be a level. Weight in a distant band can pull a mark far out, and the centre too.", "The shares of the highest filled and the lowest empty state are means over any states that are degenerate with them. Those within 0.3 eV can differ, since a flatter band nearby can outweigh that state.", "The rest of the states lies in shells that aren't named, such as most elements' outer s, or in no orbital, as between the atoms. Most metals' empty p shells aren't projected on, so their neighbours' counts and shares take in part of that weight.", "These states are calculated without spin–orbit coupling, which would split In 5p."], "caution": "The crystal's structure or ground state is in some doubt; see the notes after the results.", "values": {"filled_shells": {"Ni 3d": {"electrons_per_atom": 8.9, "centre_eV": -1.47, "lower_mark_eV": -2.2, "upper_mark_eV": -1.1}, "In 5s": {"electrons_per_atom": 1.1, "centre_eV": -4.74, "lower_mark_eV": -9.7, "upper_mark_eV": -1.0}, "In 5p": {"electrons_per_atom": 1.5, "centre_eV": null, "lower_mark_eV": null, "upper_mark_eV": -0.9}, "S 3p": {"electrons_per_atom": 4.6, "centre_eV": -2.58, "lower_mark_eV": -5.4, "upper_mark_eV": -0.8}}, "shares_within_0.3_eV_of_the_valence_band_top_percent": {"S 3p": 56, "In 5p": 21, "In 5s": 19, "Ni 3d": 1, "the rest": 3}, "shares_within_0.3_eV_of_the_conduction_band_bottom_percent": {"In 5s": 52, "S 3p": 27, "In 5p": 11, "Ni 3d": 3, "the rest": 8}, "shares_of_the_highest_filled_state_percent": {"S 3p": 48, "In 5p": 28, "In 5s": 21, "the rest": 3}, "shares_of_the_lowest_empty_state_percent": {"In 5s": 54, "S 3p": 23, "In 5p": 9, "Ni 3d": 5, "the rest": 9}}, "structure": {"cell": {"a": 11.32, "b": 11.999, "c": 7.346}, "sites": [["Ni", "2a", 0, 0, 0], ["In", "4f", 0, 0.5, 0.2676], ["In", "4g", 0.1596, 0.1491, 0], ["In", "4h", 0.1494, 0.2219, 0.5], ["In", "8i", 0.1197, 0.9103, 0.2433], ["S", "4g", 0.1138, 0.6072, 0], ["S", "4h", 0.0715, 0.7737, 0.5], ["S", "4h", 0.2194, 0.0322, 0.5], ["S", "8i", 0.1702, 0.3241, 0.2166]], "relaxed_in": "r²SCAN", "starting_structure": "a calculated one from the Open Quantum Materials Database"}, "ground_state": {"method": "r²SCAN", "program": "our DFT code", "energy_above_hull_meV_per_atom": 55, "magnetic_order": "none"}, "notes_on_the_results": {"notes": ["Part of In 5p lies far down, among the s bands, which pull its lower mark down to −12.7 eV, and can pull its centre too, which comes out at −4.50 eV, so neither is given as a value.", "The remaining notes are on the crystal's structure and ground state.", "In r²SCAN, a gap as narrow as this crystal's is often half the real one, or less."]}, "run_times": {"this_property": ["Our DFT code, r²SCAN single point with density of states (42 atoms, 36 k-points, 200-point k-mesh for the density of states): 3.0 min on 16 vCPUs (Intel Xeon)."]}}